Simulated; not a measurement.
{"formula": "AgCuZnSnTe4", "space_group": "I-4", "property": "surface energy and work function", "of": {"face": "(1 1 2)", "terminations": ["AgCuZnSn, with 2 Te at 0.81 Å beneath it as cut", "Te, with Te at 0.10 Å and 2 Te at 0.22 Å beneath it as cut"]}, "method": {"name": "r²SCAN+rVV10 on a slab", "program": "dft", "known_error": "In our r²SCAN tests, work functions were 0.2 eV too low on average and up to 0.7 (37 faces of 16 crystals), and five elements' mean surface energies within 21% of measurement; compounds' are untested."}, "notes": ["The surface stress is rough: in our test on one face of a metal, it went from 0.8 to 1.9 N/m with the mesh and the thickness.", "The cut breaks 1.5 Ag–Te (2.75 Å), 1.5 Cu–Te (2.55 Å), 1.5 Sn–Te (2.80 Å) and 1.5 Zn–Te (2.66 Å) bonds per nm², for the two new faces together.", "The slab's two sides differ, so its energy and stress are their means, and any pair of numbers is in the order of the terminations.", "The slab is bare and stoichiometric. A learned potential (PET-OMat) chose its cut and starting positions, from which r²SCAN+rVV10 relaxed it, with its middle held. A reconstruction may have been missed, and no other thickness was tried.", "The values leave out spin–orbit coupling.", "The remaining notes are on the crystal's structure and ground state.", "r²SCAN+rVV10 puts Cu's and Ag's filled d levels too high, so such a compound's gap is typically 0.6 to 1.1 eV too narrow, and can close."], "values": {"mean_surface_energy_J_per_m2": 0.47, "work_function_eV": [4.43, 5.75], "mean_tensile_surface_stress_averaged_over_directions_N_per_m": 0.5, "outer_atoms_move_out_from_slab_middle_A": [{"Zn": -0.66, "Sn": 0.61, "Cu": -0.6, "Ag": -0.58}, {"Te": 0.09}]}, "structure": {"cell": {"a": 6.198, "c": 12.423}, "sites": [["Ag", "2a", 0, 0, 0], ["Cu", "2b", 0, 0, 0.5], ["Zn", "2c", 0, 0.5, 0.25], ["Sn", "2d", 0, 0.5, 0.75], ["Te", "8g", 0.2263, 0.2468, 0.3807]], "relaxed_in": "r²SCAN+rVV10", "starting_structure": "a calculated one from the Open Quantum Materials Database", "slab": {"atoms": 24, "thickness_A": 10.7, "surface_cell": {"a": 7.6, "b": 8.77, "gamma": 90.0}}}, "ground_state": {"method": "r²SCAN+rVV10", "program": "dft", "energy_above_hull_meV_per_atom": 26, "magnetic_order": "none"}, "run_times": {"this_property": ["The learned potential PET-OMat, first guess at the structure, which DFT may not use (8 atoms): 16 s on 4 vCPUs (Intel Xeon).", "The learned potential PET-OMat, screening and relaxations of candidate slabs, 3 runs (at most 112 atoms): from 57 s (1 face) to 3.9 min (14 faces) on 16 vCPUs (Intel Xeon), summing to 5.9 min.", "r²SCAN+rVV10 relaxation in a fixed cell, 6 runs (cell with vacuum): from 98 s (24 atoms, 25 k-points, 5 steps) to 8.6 min (48 atoms, 20 k-points, 12 steps) on 16 vCPUs (AMD EPYC), summing to 27 min.", "r²SCAN+rVV10 single point, 11 runs: from 68 s (8 atoms, 864 k-points) to 4.9 min (48 atoms, 45 k-points, cell with vacuum) on 16 vCPUs (AMD EPYC), summing to 27 min.", "r²SCAN+rVV10 single point with band energies, 4 runs (cell with vacuum): from 3.2 min (24 atoms, 72 k-points, bands at 20 k-points) to 4.8 min (48 atoms, 45 k-points, bands at 17 k-points) on 16 vCPUs (AMD EPYC), summing to 16 min.", "Together these used 20 vCPU-hours.", "These runs were for 6 cuts of its faces together."]}}